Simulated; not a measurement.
{"formula": "C12H17NO2S4", "space_group": "P-1", "property": "relaxed structure and formation energy", "method": {"name": "r²SCAN+rVV10", "program": "dft", "known_error": "On molecular and organic crystals with hydrogen in our tests, none with a Hubbard U, it put 14 formation energies 0.1 eV per atom below their measured enthalpies, and made volumes 5% too small, on average. Its competing phases and elements may have used any of our builds. Put on one zero, their energies agreed within 0.13 meV per atom in nine of ten, but about one magnetic run in fifty ended in another state."}, "notes": ["The hull is built from a list of measured and predicted phases of these elements, in the same method. Most of those were relaxed by a learned potential and then loosely by DFT, which in a few left the potential's cell as it was.", "The formation energy leaves out zero-point energy, which matters with so much hydrogen.", "The cohesive energy is relative to free atoms, and not to free molecules.", "An organic compound can lie far above the hull and still keep, since its bonds change only over high barriers.", "The groups are judged by their atoms' distances, and leave out bonds to metals.", "A label such as C1 counts that element's sites, in the structure's order.", "The formation energy is relative to graphite, H₂ molecules, O₂ molecules, N₂ molecules and orthorhombic S₈.", "Our list of phases has no other structure of this formula, so none was compared.", "In a crystal of molecules, the gap in r²SCAN+rVV10 was typically 35 to 45% narrower than by G₀W₀ in our tests."], "values": {"formation_energy_eV_per_atom": -0.131, "energy_above_hull_meV_per_atom": 190, "cohesive_energy_eV_per_atom": 4.44, "band_gap_eV": 3.63, "gap_is_direct": false, "least_direct_gap_eV": 3.71, "density_g_per_cm3": 1.58, "volume_Å3_per_atom": 9.77, "magnetic_order": "none", "covalent_groups_of_non_metals_per_formula_unit": {"C12H17NO2S4": 1}, "dimensions_of_bonding": 0, "is_polar": false, "nearest_neighbours_Å": {"C–H": 1.08, "C–C": 1.38, "O–S": 1.45, "N–S": 1.62, "C–S": 1.77}, "neighbours": {"C1, C2 and C4": "3 H at 1.09 to 1.10 Å and 1 C at 1.50 to 1.51 Å", "C3": "3 C (2 at 1.40 and 1 at 1.50 Å)", "C5, C6, C10 and C11": "1 H at 1.08 to 1.09 Å and 2 C at 1.38 to 1.40 Å (C–C–C 119 to 121°)", "C7 and C9": "1 H at 1.10 Å, 1 C at 1.51 Å and 2 S at 1.80 to 1.86 Å", "C8": "2 H at 1.09 Å (110° apart) and 2 S at 1.80 Å (S–C–S 115°)", "C12": "2 C at 1.39 Å (120° apart) and 1 S at 1.77 Å", "H1, H2, H3, H4, H5, H6, H7, H8, H9, H10, H11, H12, H13, H14, H15, H16 and H17": "1 C at 1.08 to 1.10 Å", "O1 and O2": "1 S at 1.45 Å", "N": "2 S at 1.62 and 1.63 Å (115° apart)", "S1 and S3": "2 C at 1.80 Å (100° apart)", "S2": "2 O at 1.45 Å (118° apart), 1 N at 1.62 Å and 1 C at 1.77 Å", "S4": "1 N at 1.63 Å and 2 C at 1.85 and 1.86 Å"}, "lowest_mixture_of_other_formulas": [{"formula": "CH4", "space_group": "I-43m", "share_of_atoms": 0.312, "formation_energy_eV_per_atom": -0.258, "structure_is_from": "the Materials Project"}, {"formula": "C", "share_of_atoms": 0.271}, {"formula": "(NH4)2S5", "space_group": "P2_1/c", "share_of_atoms": 0.208, "formation_energy_eV_per_atom": -0.3, "structure_is_from": "the Materials Project"}, {"formula": "H2O", "space_group": "R-3", "share_of_atoms": 0.167, "formation_energy_eV_per_atom": -1.067, "structure_is_from": "the Materials Project"}, {"formula": "S", "share_of_atoms": 0.042}], "energy_above_that_mixture_meV_per_atom": 190}, "structure": {"cell": {"a": 7.292, "b": 8.92, "c": 11.083, "alpha": 99.43, "beta": 90.13, "gamma": 98.43}, "sites": [["C", "2i", -0.0123, 0.2256, 0.4138], ["C", "2i", 0.1604, 0.6403, 0.9026], ["C", "2i", 0.1601, 0.2499, 0.4926], ["C", "2i", 0.1747, 0.211, 0.8645], ["C", "2i", 0.2403, 0.3987, 0.5444], ["C", "2i", 0.2461, 0.1268, 0.5146], ["C", "2i", 0.2872, 0.2387, 0.9832], ["C", "2i", 0.3348, 0.166, 0.2132], ["C", "2i", 0.368, 0.6854, 0.8969], ["C", "2i", 0.4009, 0.424, 0.6163], ["C", "2i", 0.4058, 0.1504, 0.5883], ["C", "2i", 0.4828, 0.2993, 0.6389], ["H", "2i", 0.035, 0.8888, 0.6418], ["H", "2i", -0.005, 0.3113, 0.3534], ["H", "2i", 0.0291, 0.2166, 0.8836], ["H", "2i", 0.1343, 0.7628, 0.53], ["H", "2i", 0.0895, 0.7413, 0.9176], ["H", "2i", 0.1079, 0.5691, 0.8164], ["H", "2i", 0.1284, 0.5738, 0.9761], ["H", "2i", 0.1847, 0.098, 0.8119], ["H", "2i", 0.1785, 0.4959, 0.5252], ["H", "2i", 0.1889, 0.0109, 0.472], ["H", "2i", 0.2226, 0.2982, 0.8087], ["H", "2i", 0.2822, 0.3527, 0.0369], ["H", "2i", 0.2916, 0.0842, 0.2744], ["H", "2i", 0.2966, 0.278, 0.2505], ["H", "2i", 0.4382, 0.585, 0.8699], ["H", "2i", 0.4633, 0.5404, 0.653], ["H", "2i", 0.4707, 0.0541, 0.6062], ["O", "2i", 0.2097, 0.5279, 0.2801], ["O", "2i", 0.2413, 0.8078, 0.2734], ["N", "2i", 0.4073, 0.6246, 0.1241], ["S", "2i", 0.209, 0.0895, 0.0713], ["S", "2i", 0.3238, 0.6676, 0.2586], ["S", "2i", 0.4164, 0.8218, 0.794], ["S", "2i", 0.4664, 0.7691, 0.052]], "relaxed_in": "r²SCAN+rVV10", "before_relaxation": {"source": "a measured one from the Crystallography Open Database", "space_group": "P-1", "cell": {"a": 7.486, "b": 8.965, "c": 11.323, "alpha": 98.91, "beta": 92.71, "gamma": 98.82}, "sites": [["C", "2i", 0.001, 0.2206, 0.4017], ["C", "2i", 0.1618, 0.6476, 0.9094], ["C", "2i", 0.1686, 0.2458, 0.4843], ["C", "2i", 0.1783, 0.2075, 0.8606], ["C", "2i", 0.2456, 0.3927, 0.538], ["C", "2i", 0.2517, 0.1257, 0.5096], ["C", "2i", 0.2933, 0.2397, 0.9783], ["C", "2i", 0.3504, 0.1727, 0.206], ["C", "2i", 0.3639, 0.685, 0.9035], ["C", "2i", 0.3991, 0.4186, 0.6149], ["C", "2i", 0.405, 0.1494, 0.5875], ["C", "2i", 0.4777, 0.2971, 0.6406], ["H", "2i", 0.0033, 0.8737, 0.6521], ["H", "2i", 0.0053, 0.303, 0.3568], ["H", "2i", 0.0588, 0.2272, 0.8763], ["H", "2i", 0.1051, 0.7845, 0.5542], ["H", "2i", 0.1101, 0.7385, 0.9072], ["H", "2i", 0.1118, 0.5718, 0.8419], ["H", "2i", 0.1347, 0.6094, 0.9819], ["H", "2i", 0.1722, 0.1025, 0.8252], ["H", "2i", 0.1949, 0.4753, 0.5199], ["H", "2i", 0.2086, 0.0271, 0.4702], ["H", "2i", 0.229, 0.2719, 0.8067], ["H", "2i", 0.2831, 0.3411, 0.021], ["H", "2i", 0.3114, 0.1092, 0.2645], ["H", "2i", 0.3247, 0.2743, 0.2335], ["H", "2i", 0.4116, 0.5915, 0.8745], ["H", "2i", 0.4487, 0.5181, 0.649], ["H", "2i", 0.4553, 0.0676, 0.6076], ["O", "2i", 0.2229, 0.5317, 0.2707], ["O", "2i", 0.2578, 0.8073, 0.2609], ["N", "2i", 0.4183, 0.6257, 0.1248], ["S", "2i", 0.2196, 0.0951, 0.0669], ["S", "2i", 0.3355, 0.6691, 0.2518], ["S", "2i", 0.4098, 0.8177, 0.8006], ["S", "2i", 0.4709, 0.7687, 0.0531]]}}, "measured": ["Measured at 220 K: a = 7.486 Å, b = 8.965 Å, c = 11.323 Å, α = 98.91°, β = 92.71° and γ = 98.82° (Errington et al., Acta Crystallographica C, 1994; COD 2010190). The relaxed volume is 5.0% smaller. In the measured cell, the relaxed fractional coordinates put every atom but H within 0.20 Å of its measured place, and every H within 0.41 Å. A measured place of H is often rough, above all where it was found with X-rays, which hardly see H and put it too near the atom that it is bonded to."], "notes_on_the_results": {"notes": ["DFT reaches this structure both by itself and after a learned potential has taken the relaxation's first steps. No distortion of lower symmetry was looked for, except any that an order of spins or orbitals brings, so the crystal may be unstable against one.", "Through its 2 O and 1 N, S2 shares a corner with 1 S (S–N–S 115°). Through its 1 N, S4 shares a corner with 1 S (S–N–S 115°). That count leaves out C.", "The strongest bonds, judged by their lengths, form separate C₁₂H₁₇O₂NS₄ groups, and the shortest contact between those is H–H at 2.24 Å. Between atoms other than H it is C–O at 3.34 Å.", "No moments survive from a start with parallel spins.", "The band gap is indirect, from a point near k = (0.47, 0.11, 0.22) to the zone-boundary point k = (0, 0.5, 0). The least direct gap lies at the zone-boundary point k = (0, 0.5, 0). Here k is in the reciprocal axes of the conventional cell."]}, "run_times": {"relaxation_and_ground_state": ["The learned potential PET-MAD, first guess at the structure, which DFT may not use (72 atoms): 34 s on 4 vCPUs (Intel Xeon).", "r²SCAN+rVV10 single point, 2 runs (72 atoms, 12 k-points, spin-polarised): 14 to 15 s each on 16 vCPUs (AMD EPYC).", "r²SCAN+rVV10 relaxation, 4 runs (72 atoms): from 13 s (18 k-points, 2 steps) to 29 s (12 k-points, 10 steps) on 16 vCPUs (AMD EPYC), summing to 97 s.", "r²SCAN+rVV10 single point with band energies, 3 runs (72 atoms, 18 k-points): from 14 s (bands at 15 k-points) to 31 s (bands at 65 k-points) on 16 vCPUs (AMD EPYC), summing to 65 s.", "Together these used 53 vCPU-minutes."]}}